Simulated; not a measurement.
{"formula": "Ni2PdF8", "space_group": "C2/m", "property": "band gap and magnetic moments under pressure", "method": {"name": "r²SCAN+U (U = 2.4 eV on Ni), from cells of slightly less and more volume with the shape and atoms relaxed, at 0 K", "program": "dft", "known_error": "In our tests of r²SCAN on nine mostly stiff crystals without moments, the gap's dE/d ln V was on average 1.0 eV from the measured one and its dE/dP 7 meV per GPa, though a soft crystal's error per GPa can be many times that, and those tests say nothing of a magnet's slopes."}, "notes": ["The remaining notes are on the crystal's structure and ground state.", "In our tests on five chlorides and bromides, the gap in r²SCAN with a U was up to 1.5 eV too narrow. We have tested no fluoride, whose gap may be several eV too narrow.", "r²SCAN+U can choose the wrong magnetic order, or give one to a crystal that really has none."], "caution": "Some of these results are doubtful; see the notes after them.", "values": {"gap_slope_with_pressure_meV_per_GPa": null, "gap_slope_with_log_volume_eV": null, "least_direct_gap_slope_with_log_volume_eV": -0.38, "log_moment_slope_with_log_volume": 0.04, "hydrostatic_bulk_modulus_GPa": 85.3}, "structure": {"cell": {"a": 9.162, "b": 6.687, "c": 4.16, "beta": 91.95}, "sites": [["Ni", "4i", 0.3825, 0, 0.2304], ["Pd", "2a", 0, 0, 0], ["F", "4i", 0.1711, 0, 0.2784], ["F", "4i", 0.402, 0, 0.7376], ["F", "8j", 0.1042, 0.2025, 0.7701]], "relaxed_in": "r²SCAN+U (U = 2.4 eV on Ni)", "starting_structure": "a calculated one from the Alexandria database"}, "ground_state": {"method": "r²SCAN+U", "program": "dft", "energy_above_hull_meV_per_atom": 69, "band_gap_eV": 1.98, "magnetic_order": "antiferromagnetic"}, "notes_on_the_results": {"notes": ["With 2% less and more volume (steps of 0.02 in ln V), and the shape and atoms relaxed, in the same magnetic order, the pressure changes by +1.80 and −1.61 GPa, which is a bulk modulus of 85.3 GPa. Each 1% of volume changes a by 0.39%, b by 0.27% and c by 0.34%, and the angles too.", "The r²SCAN+U gap changes by −12 meV when squeezed and by −2 meV when stretched. Those make no single slope, as the bottom of the conduction bands moves to another k-point when squeezed. The squeezed side alone gives a dE/d ln V of 0.60 eV and the stretched side −0.11, and neither counts as a result.", "The least direct gap changes by +8 meV when squeezed and by −8 meV when stretched, so its dE/d ln V is −0.38 eV and its dE/dP is 4.4 meV per GPa.", "The integral of the spin density's size, which is 0.36 μB per atom, changes by −0.07% when squeezed and by +0.07% when stretched, so d ln m/d ln V is 0.04.", "A slope of under 1 eV in the volume is within the method's error, so even its sign is unsure."]}, "run_times": {"this_property": ["r²SCAN+U relaxation in a fixed cell, 9 runs (22 atoms, 144 k-points, spin-polarised): from 30 s (3 steps) to 63 s (5 steps) on 16 vCPUs (AMD EPYC), summing to 6.7 min.", "r²SCAN+U single point with band energies, 3 runs (22 atoms, 144 k-points, bands at 59 k-points, spin-polarised): 25 to 34 s each on 16 vCPUs (AMD EPYC), summing to 87 s.", "Together these used 2.2 vCPU-hours."]}}